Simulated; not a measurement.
{"formula": "TlGeBrF2", "space_group": "P2_1/m", "property": "refractive index and optical absorption", "method": {"name": "r²SCAN+rVV10 by independent particles, moved to HSE06's gap, without excitons, local fields, phonons or spin–orbit coupling", "program": "dft", "known_error": "In our tests on 54 crystals with direct gaps over 1.2 eV, it missed the refractive index measured below the gap by 3% on average, while Abbe numbers were about a quarter too high, and absorption near the edge was often only half the measured."}, "notes": ["Local fields would lower the index and the absorption most for light polarised perpendicular to its chains. If p, d or f levels of Tl form a band edge, spin–orbit coupling mixes them, which can brighten a weak or forbidden transition, though not one that parity forbids, and can shrink the spread between polarisations.", "The onsets share the error of HSE06's gap. In our tests on 150 semiconductors to which it gave 1 to 4 eV, HSE06 missed the measured gap by 0.3 eV on average, and was up to about 1 eV too narrow in ionic ones.", "In our tests on five halides of Tl or Pb, HSE06's gap with the coupling was 0.4 to 1.0 eV narrower than the measured one.", "Coordinates of k are in the reciprocal axes of the conventional cell.", "The remaining notes are on the crystal's structure and ground state.", "Without spin–orbit coupling, the gap in r²SCAN+rVV10 of a halide of Tl or Pb is typically about 10% too narrow.", "With spin–orbit coupling a gap in r²SCAN+rVV10 is usually too narrow, so it needn't be nearer the real one than the gap without."], "caution": "Some of these results are doubtful; see the notes after them.", "structure": {"cell": {"a": 5.772, "b": 6.136, "c": 7.239, "beta": 114.04}, "sites": [["Tl", "2e", 0.1815, 0.25, 0.3453], ["Ge", "2e", 0.3315, 0.25, 0.8947], ["Br", "2e", 0.7559, 0.25, 0.8404], ["F", "4f", 0.2077, 0.0367, 0.7027]], "relaxed_in": "r²SCAN+rVV10", "starting_structure": "a calculated one, made by putting other elements into a structure from the Materials Project or the Crystallography Open Database and relaxing it with the learned potential PET-OMat"}, "values": {"refractive_index_at_long_wavelengths": 2.0, "electronic_permittivity": 3.99, "refractive_index_at_589_nm": 2.08, "refractive_index_at_589_nm_by_polarisation": {"nearly perpendicular to the ab plane": 1.94, "along b": 1.99, "at 5° from a": 2.29}, "birefringence_at_long_wavelengths": 0.279, "birefringence_at_589_nm": 0.35, "abbe_number": 17, "onset_of_direct_absorption_at_1_per_μm_eV": 4.21, "onset_above_band_gap_eV": 0.37, "onset_of_direct_absorption_at_10_per_μm_eV": 4.31, "direct_absorption_at_589_nm_per_μm": 0, "efficiency_of_an_ideal_solar_cell_0.5_μm_thick_by_direct_absorption_percent": 0.0}, "ground_state": {"method": "r²SCAN+rVV10", "program": "dft", "energy_above_hull_meV_per_atom": 63, "magnetic_order": "none"}, "notes_on_the_results": {"notes": ["Every transition is moved up by 0.56 eV, which makes the least direct gap 3.95 eV, as in HSE06. The band gap in HSE06 is 3.83 eV, and without phonons nothing is absorbed between the two.", "The transition across r²SCAN+rVV10's least direct gap, at a point near k = (0.42, 0.01, 0.07), is weak: its Kane energy 2|p|²/m is 0.61 eV, as a mean over polarisations. The first transition at that point whose mean Kane energy is 1 eV or more lies 0.44 eV higher.", "Some polarisation reaches 1 per μm at 3.96 eV, and at 4.24 eV all of them do, a spread of 0.28 eV. The first polarisation lies at 21° from c and the last along b, 90° apart. In between, the strongest absorption falls back to 2.0 per μm, at 4.20 eV.", "Up to 11 eV, the mean ε₂, smoothed by 0.1 eV, has peaks of 6.0 at 4.5 eV and 5.3 at 7.0 eV.", "Spin–orbit coupling, which is left out, narrows the least direct gap by 0.11 eV, and may move the onsets by as much."]}, "run_times": {"this_property": ["HSE06 single point with band energies (10 atoms, 24 k-points, bands at 5 k-points): 14 s on 16 vCPUs (Intel Xeon).", "r²SCAN+rVV10 single point with independent-particle optics (10 atoms, 72 k-points, 36-point k-mesh for the optics, 92 bands, k·p interpolation between the k-points): 28 s on 4 vCPUs (AMD EPYC).", "r²SCAN+rVV10 single point with independent-particle optics (10 atoms, 72 k-points, 1 k-point for the optics, 20 empty bands): 13 s on 4 vCPUs (AMD EPYC).", "Together these used 6.5 vCPU-minutes."]}}